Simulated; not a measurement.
{"formula": "CoV3O8", "space_group": "P1", "property": "refractive index and optical absorption", "method": {"name": "r²SCAN+U by independent particles, moved to HSE06's gap, without excitons, local fields, phonons or spin–orbit coupling", "program": "dft", "known_error": "We have no test on magnets, and in our tests on 54 other crystals with direct gaps over 1.2 eV, it missed the refractive index measured below the gap by 3% on average."}, "notes": ["Those differ slightly, which adds to the error of any difference between the runs, and can by itself fail a check.", "HSE06 can hold up moments and open a false gap in a compound that is really a metal, as many with one d electron or a mixed valence are.", "The onsets share the error of HSE06's gap. In our tests on 44 magnetic insulators of 3d metals, HSE06 missed the measured gap, mostly an edge of absorption, by 0.7 eV on average, and was usually too wide.", "The remaining notes are on the crystal's structure and ground state.", "In our tests on oxides, the gap in r²SCAN with a U missed measured ones by 0.5 eV on average, and was about as often too wide as too narrow.", "r²SCAN+U can choose the wrong magnetic order, or give one to a crystal that really has none."], "caution": "Some of these results are doubtful; see the notes after them.", "structure": {"cell": {"a": 3.752, "b": 6.313, "c": 6.374, "alpha": 74.2, "beta": 89.79, "gamma": 72.73}, "sites": [["Co", "1a", 0, 0, 0], ["V", "1a", 0.5881, 0.8123, 0.4056], ["V", "1a", 0.758, 0.5973, 0.9858], ["V", "1a", 0.8884, 0.2028, 0.4177], ["O", "1a", 0.0497, 0.8905, 0.359], ["O", "1a", 0.1785, 0.6367, 0.9848], ["O", "1a", 0.4254, 0.1383, 0.3836], ["O", "1a", 0.5544, 0.8855, 0.0694], ["O", "1a", 0.6511, 0.6896, 0.686], ["O", "1a", 0.7465, 0.5054, 0.338], ["O", "1a", 0.8521, 0.307, 0.0508], ["O", "1a", 0.9255, 0.133, 0.6816]], "relaxed_in": "r²SCAN+U (U = 2.3 eV on Co and 1 eV on V)", "starting_structure": "a calculated one from the Alexandria database"}, "values": {"refractive_index_at_long_wavelengths": 2.46, "electronic_permittivity": 6.09, "refractive_index_at_589_nm": 2.73, "refractive_index_at_589_nm_by_polarisation": {"at 26° from a": 2.54, "at 24° from c": 2.66, "at 22° from b": 3.0}, "birefringence_at_long_wavelengths": 0.309, "birefringence_at_589_nm": 0.464, "abbe_number": null, "onset_of_direct_absorption_at_1_per_μm_eV": 2.3, "onset_above_band_gap_eV": 0.23, "onset_of_direct_absorption_at_10_per_μm_eV": 2.63, "direct_absorption_at_589_nm_per_μm": 0.022, "efficiency_of_an_ideal_solar_cell_0.5_μm_thick_by_direct_absorption_percent": 14.8}, "ground_state": {"method": "r²SCAN+U", "program": "dft", "energy_above_hull_meV_per_atom": 46, "magnetic_order": "ferrimagnetic", "kind_of_order_is_decided_in_this_method": null}, "notes_on_the_results": {"notes": ["Every transition is moved up by 1.20 eV, which makes the least direct gap 2.10 eV, as in HSE06. The band gap in HSE06 is 2.07 eV, and without phonons nothing is absorbed between the two.", "The transition across r²SCAN+U's least direct gap is forbidden or nearly so: its Kane energy 2|p|²/m is under 0.01 eV. The first transition at that point whose mean Kane energy is 1 eV or more lies 2.91 eV higher.", "Some polarisation reaches 1 per μm at 2.27 eV, and at 2.40 eV all of them do, a spread of 0.13 eV. The first polarisation lies at 14° from b and the last at 10° from a, 88° apart.", "Light of 589 nm lies above the direct gap, so the index there is the real part of a complex one, which we haven't tested and which can change fast with the wavelength. The mean index rises by 0.2498 from 656 to 486 nm, for an Abbe number of 7.0, which doesn't count, since the crystal absorbs at or near those wavelengths.", "The mean indices, the absorption, its onsets and the efficiency are from n and k averaged over the three principal polarisations, whose permittivities are the eigenvalues of the complex tensor. The electronic permittivity is the mean of those eigenvalues in the static limit, and so needn't be the mean index squared. At 589 nm the three polarisations have indices of 2.54, 2.66 and 3.00, and coefficients 4πk/λ of 0.02, 0.03 and 0.01 per μm. The onsets that are given for single polarisations are for linear ones, which needn't be these. Where the polarisations differ much, a real film or powder can be far from their mean, depending on its grains' size and orientation.", "Sunlight (AM1.5G) offers 13.2 mA/cm² above the band gap of 2.07 eV, of which a film 500 nm thick on a mirror, with no reflection at its front, absorbs 9.2. With only the radiative loss of a perfect absorber with that gap, a film's efficiency would be 14.8%. That is as uncertain as the absorption near the edge.", "The shift exceeds the gap that it corrects, so the strength of the absorption near the edge is uncertain. Where that absorption is strong, the index is uncertain too, even at long wavelengths. In a magnet one shift for all transitions is crude, and those within an ion's own shell, which colour many such crystals, are missing.", "The remaining notes are on the crystal's structure and ground state.", "The crystal's relaxation began in space group Cm with 12 atoms in the primitive cell, and didn't keep that symmetry.", "The crystal lies 46 meV per atom above another structure of this formula, one from the Materials Project in space group Iba2.", "An antiferromagnet with a longer period may be lower."]}, "run_times": {"this_property": ["HSE06 single point with band energies (24 atoms, 36 k-points, bands at 8 k-points, spin-polarised): 5.2 min on 16 vCPUs (Intel Xeon).", "PBEsol+U single point (24 atoms, 8 k-points, spin-polarised): 17 s on 4 vCPUs (Intel Xeon).", "PBEsol+U single point (24 atoms, 8 k-points, spin-polarised): 9 s on 16 vCPUs (Intel Xeon).", "PBEsol+U search for the lowest filling of the orbitals (24 atoms, 8 k-points, spin-polarised, light settings): 3.2 min on 4 vCPUs (Intel Xeon).", "HSE06 single point with band energies (24 atoms, 36 k-points, bands at 8 k-points, spin-polarised): 12 min on 16 vCPUs (Intel Xeon).", "r²SCAN+U single point with independent-particle optics, 2 runs (24 atoms, 150 k-points, spin-polarised): 4.4 min (1 k-point for the optics, 70 empty bands) and 17 min (104 empty bands, k·p interpolation between the k-points) on 16 vCPUs (Intel Xeon).", "Together these used 10 vCPU-hours."]}}